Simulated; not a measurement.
{"formula": "TbZnPO", "space_group": "R-3m", "property": "relaxed structure and formation energy", "method": {"name": "r²SCAN", "program": "our DFT code", "known_error": "On compounds of trivalent lanthanides with 4f in the core in our tests, it missed measured volumes by 1.5% and five formation enthalpies by 0.1 eV per atom on average. Its competing phases and elements may have used any of our builds. Put on one zero, their energies agreed within 0.13 meV per atom in nine of ten, but about one magnetic run in fifty ended in another state."}, "notes": ["A learned potential took the relaxation's first steps, and DFT finished it. No distortion of lower symmetry was looked for, except any that an order of spins or orbitals brings, so the crystal may be unstable against one.", "The hull is built from a list of measured and predicted phases of these elements, in the same method. Most of those were relaxed by a learned potential and then loosely by DFT, which in a few left the potential's cell as it was.", "Tb is calculated as trivalent, with its 4f electrons held in the core, so their moment and levels are left out. Its PAW file is pslibrary's, regenerated with an added f projector that was set by agreement with VASP.", "Holding 4f in the core leaves false steps in formation energy from one lanthanide to the next. In our tests against measurement, and relative to La₂O₃, the sesquioxides in plain r²SCAN are bound too weakly by 0.4 eV for each Pr, 0.25 for Nd and 0.1 for Sm, and too strongly by up to 0.1 for Tb to Er and 0.2 for Tm. Gd's and Lu's, with 4f in the valence, are 0.15 and 0.2 too weak on that scale. The steps are smaller in alloys. The energy above the hull mostly cancels these steps. A frozen 4f shell overstates the lanthanides' contraction. In our r²SCAN tests against measured cells, insulators' volumes were typically 2% too large with Pr or Nd and 1 to 2% too small with Dy to Tm, against 0.5% too large with Y, La or Lu. Tb's filled 4f level can really lie above the anions' bands, and narrow the gap greatly. Tb₂O₃'s measured optical gap is 3.8 eV (quoted by Gillen et al., arXiv:1208.0503), while in our test HSE06 gave 5.1 with Tb's 4f shell frozen.", "The gap in r²SCAN is typically 20 to 30% too narrow, by our tests."], "caution": "Some of these results are doubtful; see the notes after them.", "values": {"formation_energy_eV_per_atom": -2.107, "energy_above_hull_meV_per_atom": 0, "band_gap_eV": 1.53, "gap_is_direct": false, "least_direct_gap_eV": 1.64, "density_g_per_cm3": 6.81, "volume_Å3_per_atom": 16.53, "magnetic_order_without_4f_moments": "none", "dimensions_of_bonding": 3, "is_polar": false, "nearest_neighbours_Å": {"Tb–O": 2.26, "Zn–P": 2.36}, "neighbours": {"Tb": "4 O (1 at 2.26 and 3 at 2.31 Å) and 3 P at 3.00 Å", "Zn": "4 P (3 at 2.36 and 1 at 2.54 Å) and 3 Zn at 2.87 Å [ZnP₄ tetrahedron]", "P": "4 Zn (3 at 2.36 and 1 at 2.54 Å) and 3 Tb at 3.00 Å", "O": "4 Tb (1 at 2.26 and 3 at 2.31 Å)"}, "shortest_distances_of_other_pairs_Å": {"Tb–Zn": 3.54, "Tb–Tb": 3.61}, "lowest_mixture_of_other_formulas": [{"formula": "TbZn3P3", "space_group": "P6_3/mmc", "share_of_atoms": 0.583, "formation_energy_eV_per_atom": -0.753, "structure_is_from": "the Materials Project"}, {"formula": "Tb2O3", "space_group": "Ia-3", "share_of_atoms": 0.417, "formation_energy_eV_per_atom": -3.871, "structure_is_from": "the Materials Project"}], "energy_above_that_mixture_meV_per_atom": -54}, "structure": {"cell": {"a": 3.885, "c": 30.356}, "sites": [["Tb", "6c", 0, 0, 0.12], ["Zn", "6c", 0, 0, 0.3037], ["P", "6c", 0, 0, 0.3875], ["O", "6c", 0, 0, 0.1946]], "relaxed_in": "r²SCAN", "before_relaxation": {"source": "a calculated one, made by putting other elements into a structure from the Materials Project or the Crystallography Open Database and relaxing it with the learned potential PET-OMat", "space_group": "R-3m", "cell": {"a": 3.913, "c": 30.483}, "sites": [["Tb", "6c", 0, 0, 0.12], ["Zn", "6c", 0, 0, 0.3034], ["P", "6c", 0, 0, 0.388], ["O", "6c", 0, 0, 0.1947]]}}, "notes_on_the_results": {"notes": ["Through its 3 P and 4 O, Tb shares edges with 9 Tb and 3 Zn, and corners with 6 Zn. Through its 4 P, Zn shares edges with 3 Tb and 3 Zn, and corners with 6 Tb and 6 Zn (Zn–P–Zn 111°).", "The formation energy is relative to hcp Tb (taken without spin, though weak 5d moments would lower that metal by about 20 meV per atom in r²SCAN with 4f frozen), hcp Zn, black P (measured enthalpies usually start from red P or else from white P, which lies higher) and O₂ molecules.", "Learned potentials relaxed some other structures of this formula and put them higher, and DFT didn't calculate them, so one may still be lower. The nearest is in space group P4/nmm, and is estimated to lie about 30 meV per atom higher.", "The relaxed crystal is itself among the listed phases, one built by analogy with a form of YZnPO.", "No moments survive from a start with parallel spins.", "The band gap is indirect, from the zone-boundary point k = (0, 0, 1.5) to a point near k = (0.31, 0.3, 0.03). The least direct gap lies at Γ. Here k is in the reciprocal axes of the conventional cell."]}, "run_times": {"relaxation_and_ground_state": ["The learned potential PET-OMat, first guess at the structure, which DFT may not use (8 atoms): 12 s on 4 vCPUs (AMD EPYC).", "Our DFT code, r²SCAN single point, 2 runs (8 atoms): 9 s (100 k-points, spin-polarised) and 20 s (432 k-points) on 4 vCPUs (Intel Xeon).", "Our DFT code, r²SCAN relaxation (8 atoms, 100 k-points, 6 steps): 12 s on 4 vCPUs (Intel Xeon).", "Our DFT code, r²SCAN single point with band energies, 4 runs (8 atoms, 100 k-points): from 9 s (bands at 15 k-points) to 16 s (bands at 61 k-points) on 4 vCPUs (Intel Xeon), summing to 44 s.", "Together these used 6.5 vCPU-minutes."]}}